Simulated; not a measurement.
{"material": "rutile TiO₂ with 3 Zr for Ti in 8 formula units, with its cations in a quasi-random order, stress-free", "wanted": "its permittivity, soft modes and gap, as a capacitor's dielectric", "series": ["rutile TiO₂ with n times 1 Zr for Ti, with its cations in a quasi-random order, stress-free: the share changes", "rutile TiO₂ with 3 M for Ti in 8 formula units, with its cations in a quasi-random order, stress-free: M changes"], "method": "Plane-wave PAW DFT in VASP 6.6.1 (a patched build, r10 and r13), at 0 K and without spin, in a neutral periodic cell, Ti₅Zr₃O₁₆. It has a cutoff of 600 eV, mostly the GW potentials, a correction for Pulay stress, and 16 k-points, moved a quarter of a step off Γ. Its cations' order is the one in that cell whose pair correlations are nearest to a random alloy's. The learned potential PET-MAD searched for distortions from 34 shaken starts, and PBEsol relaxed its lowest 2 minima and went on from the lowest. As the cell repeats, its added Zr atoms form endless rows of sites under 4.7 Å apart. Each functional relaxed the atoms and the lattice itself, and went on downhill wherever a vibration at Γ was unstable, alone or with a strain, whose stiffness was taken from the learned potential. So only distortions with this cell's period were tried. Force constants are by central differences: along all 69 directions in PBEsol, and along the soft and polar ones (10 in r²SCAN+rVV10 and 15 in the LDA) in the others, with PBEsol's between the rest. Optical permittivities and Born charges are by perturbation theory, which VASP doesn't have for meta-GGAs. So each permittivity that is labelled r²SCAN+rVV10 has that functional's structure and forces, but PBEsol's optical part and Born charges on that structure. For fields of 1 MV/cm, the atoms are relaxed at fixed strain under the field's forces on their zero-field Born charges, with the symmetry that the field leaves. Gaps are on a finer mesh through Γ. A hybrid's is for the r²SCAN+rVV10 structure, as PBEsol's gap there plus the hybrid's change from it on a coarse mesh. The dielectric-dependent hybrid is PBE0 with its share of exact exchange set to 1 over PBEsol's mean optical permittivity there.", "definitions": "Permittivities are relative and at fixed strain, for one domain with classical ions at 0 K, and have no part from moving walls, hopping defects or carriers. a, b and c are the conventional axes of the ideal rutile structure, as this cell deforms them. Where it shears them, values along a, b and c are along the three perpendicular directions that lie nearest to them. A mean is a third of the trace. A numerical range is for every force constant being 0.1 eV/Å² stiffer or softer, and a permittivity is given as over a value where a direction that carries a dipole is too flat to resolve. The permittivity between two fields is the change in electric displacement over the change in field, each applied to the relaxed cell. An axis's soft mode is the lowest transverse vibration that gives at least a tenth of the ions' permittivity along it, or else the one that gives most. Where several give about a tenth, a slight change in the forces can change which that is. A negative frequency is an imaginary one. A polar distortion is one that allows a polarisation which the ions on their ideal sites wouldn't, and may be only a dopant's off-centring. Shifts are from the nearest ideal sites, less the anions' mean shift. Their polarisation has no part from the electrons, and includes that of the atoms that move around a dopant or vacancy, which isn't ferroelectricity. Space groups hold within 0.012 Å, and coordinations are Hoppe's effective ones. A cell's framework is the bonds of the cations on Ti's sites, up to 1.3 times each one's mean length. The cell counts as its phase while it keeps most of the ideal framework's bonds, gains few others, and keeps roughly its shape, so it may be tilted, distorted, or rebuilt around a dopant.", "known_errors": ["Against measurements, where the first method is judged by marks that were set beforehand. In these checks alone, a cell with any polar distortion counts as having a 1/ε of 0, since none of the measured crystals is ferroelectric.", "1/ε of rutile, anatase, SnO₂ and GeO₂ at room temperature, in r²SCAN+rVV10, PBEsol and the LDA: 7 values are off by a mean 27%, 31% and 21%, or with signs −23%, −31% and −19% (mark 20%). That misses.", "1/ε of rutile, titanates and BaZrO₃ under 50 K, in r²SCAN+rVV10, PBEsol and the LDA: 6 values are off by a mean 32%, 49% and 31%, or with signs −27%, −49% and −2.7% (mark 20%). That misses.", "1/ε between undoped oxides or their axes, in r²SCAN+rVV10, PBEsol and the LDA: 20 changes are off by 23%, 24% and 26% of their mean size (mark 50%); the sign is right in 20, 20 and 20 of 20 (mark 80%). That passes. Scored again afterwards, with each polar cell's own permittivity: 20 changes are off by 24%, 26% and 26% of their mean size; the sign is right in 20, 19 and 20 of 20.", "1/ε with doping or alloying, in rutile, perovskites and MgO, where Al in rutile has only a sign, in r²SCAN+rVV10, PBEsol and the LDA: 7 changes are off by 132%, 122% and 136% of their mean size (mark 50%); the sign is right in 8, 5 and 7 of 10 (mark 80%). That misses. Scored again afterwards, with each polar cell's own permittivity: 7 changes are off by 62%, 72% and 63% of their mean size; the sign is right in 8, 6 and 7 of 10.", "SrTiO₃'s permittivity between ±1 MV/cm at room temperature, from a fit that is probably extrapolated, and which of two directions in rutile a field lowers more, in r²SCAN+rVV10, PBEsol and the LDA: 1 value is off by 39%, 54% and 17%, or with signs 39%, 54% and 17% (mark 30%); the sign is right in 1, 1 and 1 of 1 (mark 100%). That misses.", "Undoped oxides' soft modes at room temperature, in r²SCAN+rVV10, PBEsol and the LDA: 11 values are off by a mean 17%, 27% and 15%, or with signs −14%, −27% and −9% (mark 15%). That misses.", "Undoped oxides' lattice constants at room temperature, in r²SCAN+rVV10, PBEsol and the LDA: 12 values are off by a mean 0.2%, 0.3% and 1.2%, or with signs −0.2%, −0.3% and −1.2% (mark 0.5%). That passes.", "Undoped oxides' optical permittivity, which for the first method is PBEsol's on its structure, in r²SCAN+rVV10, PBEsol and the LDA: 7 values are off by a mean 15%, 16% and 15%, or with signs 15%, 16% and 15% (mark 10%). That misses.", "Undoped oxides' gaps, mostly optical ones, in HSE06, the dielectric-dependent hybrid, r²SCAN+rVV10, PBEsol and the LDA: 18 values are off by a mean 8%, 6%, 29%, 42% and 40%, or with signs −2.6%, 3.0%, −29%, −42% and −40% (mark 10%); 11 changes are off by 38%, 20%, 38%, 48% and 43% of their mean size (mark 50%); the sign is right in 10, 11, 10, 9 and 10 of 11 (mark 80%). That passes.", "Undoped rutile TiO₂ is much too soft here. Its permittivity in r²SCAN+rVV10 is about 270 along a and 440 along c, against a measured 90 and 167 at room temperature, and 115 and 251 at 4 K (Samara and Peercy). So it probably turns polar too readily with strain or dopants. In PBEsol even the stress-free crystal distorts, by its vibration at (½, ½, ¼), which the real one doesn't.", "A ferroelectric cell's permittivity is that of one frozen domain. So a dopant or strain that makes it more polar can lower it here, and yet raise it at room temperature, by bringing the Curie point nearer. No such permittivity has a check against measurements.", "A finer k-mesh moved a soft mode's force constant by up to 0.1 eV/Å² in rutile, anatase and SrTiO₃, which is about 3% of a permittivity of 100, and 30% of one of 1,000. Equivalent axes can differ by as much. Four cases were repeated whole on finer meshes, which moved their gaps by under 1%.", "In the first 63 repeats in Quantum ESPRESSO, with other potentials, PBEsol's 1/ε differed by a median 3%. Soft crystals differed more: KTaO₃'s permittivity was about 330 here and 2,500 there, and BaO's 109 and 75.", "A doped cell is one arrangement, and not an average over them. So the arrangement, and the cell's shape, can decide the sign of a change, and of a trend with the share.", "The learned potential slightly favours polar forms. Of the first 135 cells that were searched again from another seed, two ended lower, by 1 and 4 meV per formula unit. "], "doubts": ["Some of these results are doubtful; see the notes after them."], "static_permittivity_along_a_b_c": {"r²SCAN+rVV10": [79.9, 71.7, 90.6], "PBEsol": [70.4, 65.2, 98.6], "LDA": [203, 194, 88.2]}, "mean_static_permittivity": {"r²SCAN+rVV10": 80.7, "PBEsol": 78.1, "LDA": 162}, "principal_static_permittivities": {"r²SCAN+rVV10": [54.8, 90.6, 96.7], "PBEsol": [51.9, 83.7, 98.6], "LDA": [58.8, 88.2, 338]}, "optical_permittivity_along_a_b_c": {"PBEsol on the r²SCAN+rVV10 structure": [6.15, 6.11, 7.22], "PBEsol": [6.07, 6.03, 7.18], "LDA": [6.26, 6.25, 7.31]}, "along c (the most polarisable axis in PBEsol)": {"static_permittivity's_numerical_range": {"r²SCAN+rVV10": [88.1, 93.5], "PBEsol": [95.3, 102], "LDA": [85.9, 90.6]}, "permittivity_between_fields_of_±1_MV_per_cm": {"r²SCAN+rVV10": 90.5, "PBEsol": 99.1, "LDA": 88.9}, "polarisation_gained_in_each_field_uC_per_cm2": {"r²SCAN+rVV10": [7.92, 7.92], "PBEsol": [8.69, 8.69], "LDA": [7.78, 7.78]}, "energy_stored_in_each_field_J_per_cm3": {"r²SCAN+rVV10": [3.94, 3.94], "PBEsol": [4.33, 4.33], "LDA": [3.87, 3.87]}}, "soft_mode_along_a_b_c_per_cm": {"r²SCAN+rVV10": [155, 155, 82], "PBEsol": [160, 160, 78], "LDA": [46, 46, 86]}, "its_share_of_the_ions'_permittivity": {"r²SCAN+rVV10": [0.47, 0.48, 0.14], "PBEsol": [0.53, 0.46, 0.19], "LDA": [0.64, 0.6, 0.11]}, "the_cell's_lowest_and_highest_optical_vibration_per_cm": {"PBEsol": [55, 799]}, "gap_eV": {"r²SCAN+rVV10": 2.6, "PBEsol": 2.27, "LDA": 2.16, "HSE06": 3.79, "dielectric-dependent hybrid": 3.63}, "dielectric-dependent_hybrid's_share_of_exact_exchange": 0.154, "space_group": {"r²SCAN+rVV10": "Cm, with a polar distortion", "PBEsol": "Cm, with a polar distortion", "LDA": "Cm, with a polar distortion"}, "a_b_c_A": {"r²SCAN+rVV10": [4.696, 4.701, 3.068], "PBEsol": [4.701, 4.707, 3.055], "LDA": [4.655, 4.657, 3.036]}, "angles_deg": {"r²SCAN+rVV10": [90.0, 90.0, 89.8], "PBEsol": [90.0, 90.0, 89.8], "LDA": [90.0, 90.0, 89.8]}, "volume_per_formula_unit_A3": {"r²SCAN+rVV10": 33.86, "PBEsol": 33.81, "LDA": 32.91}, "mean_polar_shift_of_Ti_along_a_b_c_A": {"r²SCAN+rVV10": [-0.003, 0.094, 0.0], "PBEsol": [-0.007, 0.105, 0.0], "LDA": [0.018, 0.058, 0.0]}, "polarisation_of_the_ions'_shifts_by_formal_charges_uC_per_cm2": {"r²SCAN+rVV10": 13.1, "PBEsol": 14.4, "LDA": 10.3}, "what_explains_them_in_r²SCAN+rVV10": {"by_element": {"Ti": {"mean_bond_A": 1.96, "shortest_bond_A": 1.893, "coordination": 5.7, "largest_shift_A": 0.16, "mean_PBEsol_born_charge_along_a_b_c_e": [5.78, 5.68, 7.07]}, "Zr": {"mean_bond_A": 2.078, "shortest_bond_A": 2.025, "coordination": 5.9, "largest_shift_A": 0.16, "mean_PBEsol_born_charge_along_a_b_c_e": [5.76, 5.79, 6.95]}, "O": {"largest_shift_A": 0.17, "mean_PBEsol_born_charge_along_a_b_c_e": [-2.89, -2.86, -3.51]}}, "framework's_bonds": {"ideal": 48, "lost": 0, "new": 0}, "valence_edge": {"over_the_mean_potential_at_the_oxygen_cores_eV": 122.55, "elements'_shares": {"O": 0.99}}, "conduction_edge": {"over_the_mean_potential_at_the_oxygen_cores_eV": 125.16, "elements'_shares": {"Ti": 0.9, "O": 0.07}}}, "changes": {"from": "rutile TiO₂, stress-free", "1000 over the mean static permittivity": {"r²SCAN+rVV10": 9.3, "PBEsol": 10.7, "LDA": 2.1, "methods_agree_on_the_sign": "yes"}, "the permittivity between fields of ±1 MV/cm along the most polarisable axis": {"r²SCAN+rVV10": -213.5, "PBEsol": -315.9, "LDA": -183.1, "methods_agree_on_the_sign": "yes"}, "the gap, in eV": {"r²SCAN+rVV10": 0.39, "PBEsol": 0.4, "LDA": 0.32, "HSE06": 0.39, "dielectric-dependent hybrid": 0.63, "methods_agree_on_the_sign": "yes"}}, "r²SCAN+rVV10_structure": {"cell_A": [[4.703, 4.708, 0.0], [4.688, -4.693, 0.0], [-4.696, -0.007, -6.135]], "fractional_positions": {"Ti": "0.3867 0.8760 0.7609; 0.8758 0.3651 0.7391; 0.6115 0.1086 0.2500; 0.7648 0.7392 0.4944; 0.5204 0.4948 0.0056", "Zr": "0.1456 0.6280 0.2500; 0.2514 0.2592 0.5123; 0.9890 0.9969 0.9877", "O": "0.3853 0.1880 0.7732; 0.3863 0.5899 0.7734; 0.0585 0.7578 0.5143; 0.4590 0.7657 0.5270; 0.1213 0.3229 0.2500; 0.1202 0.9322 0.2500; 0.1820 0.4887 0.9730; 0.8629 0.0665 0.7266; 0.8621 0.6648 0.7268; 0.5553 0.2473 0.4927; 0.9296 0.2482 0.4930; 0.6199 0.4374 0.2500; 0.3126 0.0046 0.0073; 0.6866 0.0052 0.0070; 0.6192 0.8195 0.2500; 0.7942 0.4935 0.9857"}}, "notes_on_the_results": {"doubts": ["In r²SCAN+rVV10, PBEsol and the LDA the cell is polar, so its permittivity may be a frozen ferroelectric's, and far from that at room temperature."]}, "run_times": ["a search with the learned potential PET-MAD, 5 runs (24 atoms): 71 to 145 s each on 16 vCPUs (AMD EPYC, Intel Xeon).", "PBEsol relaxation in VASP, 12 runs (24 atoms): 73 to 570 s each on 16 vCPUs (AMD EPYC, Intel Xeon).", "PBEsol forces on displaced atoms in VASP, 10 runs (24 atoms): 597 to 1,429 s each on 16 vCPUs (AMD EPYC, Intel Xeon).", "r²SCAN+rVV10 relaxation in VASP, 7 runs (24 atoms): 270 to 1,144 s each on 16 vCPUs (AMD EPYC, Intel Xeon).", "PBEsol permittivity and Born charges by perturbation theory in VASP, 3 runs (24 atoms): 503 to 1,409 s each on 16 vCPUs (AMD EPYC).", "r²SCAN+rVV10 forces on displaced atoms in VASP, 6 runs (24 atoms): 852 to 1,551 s each on 16 vCPUs (AMD EPYC, Intel Xeon).", "LDA relaxation in VASP, 7 runs (24 atoms): 78 to 1,441 s each on 16 vCPUs (AMD EPYC, Intel Xeon).", "LDA forces on displaced atoms in VASP, 6 runs (24 atoms): 196 to 881 s each on 16 vCPUs (AMD EPYC, Intel Xeon).", "r²SCAN+rVV10 relaxation under constant forces in VASP (24 atoms): 1,171 s on 16 vCPUs (Intel Xeon).", "r²SCAN+rVV10 levels on a fine mesh in VASP (24 atoms): 720 s on 16 vCPUs (AMD EPYC).", "PBEsol relaxation under constant forces in VASP (24 atoms): 291 s on 16 vCPUs (Intel Xeon).", "PBEsol levels on a fine mesh in VASP, 6 runs (24 atoms): 209 to 653 s each on 16 vCPUs (AMD EPYC, Intel Xeon).", "LDA permittivity and Born charges by perturbation theory in VASP (24 atoms): 1,009 s on 16 vCPUs (Intel Xeon).", "LDA relaxation under constant forces in VASP (24 atoms): 263 s on 16 vCPUs (Intel Xeon).", "LDA levels on a fine mesh in VASP (24 atoms): 269 s on 16 vCPUs (AMD EPYC).", "HSE06 single point in VASP, 5 runs (24 atoms): 614 to 838 s each on 32 vCPUs (AMD EPYC).", "dielectric-dependent hybrid single point in VASP (24 atoms): 576 s on 32 vCPUs (AMD EPYC)."]}